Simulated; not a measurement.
{"formula": "Na3LaSc2Te6", "space_group": "C2/m", "property": "orbital make-up of the electronic states", "method": {"name": "r²SCAN+rVV10, with Löwdin's projections of the states", "program": "our DFT code", "known_error": "In our tests on 61 crystals, our DFT code and VASP agreed within 0.05 eV on a centre and 1 point on a share nine times in ten, but another choice of orbitals often changes a share by 10 to 60% of itself, and typically moves a centre by 0.1 eV, or by 0.3 for an early metal's d and 0.7 for a metal's p."}, "notes": ["Our DFT code projects the states on free atoms' orbitals, made orthogonal by Löwdin's method, and our own script averages over energy, so counts and shares are approximate.", "A shell's centre is the mean energy of the middle 80% of its filled states, over all its element's atoms, and its marks are the means around their 10% and 90% points. Its count includes its share of the bonds, so a formally empty shell has one too.", "Energies are from the valence-band top, and states are counted down to −12 eV, or −17 for La 5d, Sc 3d, Te 5s and Te 5p. A shell may have gaps between its marks, so its centre is a mean and needn't be a level. Weight in a distant band can pull a mark far out, and the centre too.", "The shares of the highest filled and the lowest empty state are means over any states that are degenerate with them. Those within 0.3 eV can differ, since a flatter band nearby can outweigh that state.", "The rest of the states lies in shells that aren't named, such as most elements' outer s, or in no orbital, as between the atoms. Most metals' empty p shells aren't projected on, so their neighbours' counts and shares take in part of that weight.", "The d shells of La and Sc are wide enough to take in part of the neighbours' states, so their weight in the filled states can be too high.", "The f shell of La is empty in the free atom, so its count is mixed in from other states, and its weight in the filled states depends much on the projection.", "These states are calculated without spin–orbit coupling, which would split Te 5p.", "The remaining notes are on the crystal's structure and ground state.", "The gap in r²SCAN+rVV10 is typically 20 to 30% too narrow, by our tests.", "With spin–orbit coupling a gap in r²SCAN+rVV10 is usually too narrow, so it needn't be nearer the real one than the gap without."], "values": {"filled_shells": {"La 5d": {"electrons_per_atom": 1.9, "centre_eV": null, "lower_mark_eV": null, "upper_mark_eV": -1.1}, "La 4f": {"electrons_per_atom": 0.2, "centre_eV": -1.15, "lower_mark_eV": -3.6, "upper_mark_eV": -0.4}, "Sc 3d": {"electrons_per_atom": 1.6, "centre_eV": null, "lower_mark_eV": null, "upper_mark_eV": -1.0}, "Te 5s": {"electrons_per_atom": 1.8, "centre_eV": -10.3, "lower_mark_eV": -10.7, "upper_mark_eV": -9.6}, "Te 5p": {"electrons_per_atom": 4.8, "centre_eV": -1.88, "lower_mark_eV": -3.2, "upper_mark_eV": -0.7}}, "shares_within_0.3_eV_of_the_valence_band_top_percent": {"Te 5p": 91, "La 4f": 3, "Sc 3d": 2, "La 5d": 1, "the rest": 2}, "shares_within_0.3_eV_of_the_conduction_band_bottom_percent": {"Sc 3d": 64, "La 5d": 20, "Te 5p": 6, "La 4f": 1, "the rest": 9}, "shares_of_the_highest_filled_state_percent": {"Te 5p": 94, "La 4f": 4, "Sc 3d": 1, "the rest": 1}, "shares_of_the_lowest_empty_state_percent": {"Sc 3d": 62, "La 5d": 23, "Te 5p": 5, "Te 5s": 1, "the rest": 10}}, "structure": {"cell": {"a": 7.538, "b": 13.07, "c": 7.823, "beta": 108.93}, "sites": [["Na", "2a", 0, 0, 0], ["Na", "4g", 0, 0.3412, 0], ["La", "2d", 0, 0.5, 0.5], ["Sc", "4h", 0, 0.1681, 0.5], ["Te", "4i", 0.2201, 0, 0.729], ["Te", "8j", 0.2443, 0.1782, 0.2695]], "relaxed_in": "r²SCAN+rVV10", "starting_structure": "a calculated one from the Alexandria database"}, "ground_state": {"method": "r²SCAN+rVV10", "program": "our DFT code", "energy_above_hull_meV_per_atom": 17, "magnetic_order": "none"}, "notes_on_the_results": {"notes": ["Part of La 5d lies far down, among the s bands, which pull its lower mark down to −9.2 eV, and can pull its centre too, which comes out at −2.72 eV, so neither is given as a value.", "Part of Sc 3d lies far down, among the s bands, which pull its lower mark down to −6.2 eV, and can pull its centre too, which comes out at −1.94 eV, so neither is given as a value."]}, "run_times": {"this_property": ["Our DFT code, r²SCAN+rVV10 single point with density of states (12 atoms, 4×4×4 k-mesh, 648-point k-mesh for the density of states): 57 s on 16 vCPUs (Intel Xeon)."]}}